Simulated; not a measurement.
{"formula": "NaSrP", "space_group": "P-62m", "property": "spin–orbit splittings at the band edges", "method": {"name": "r²SCAN with spin–orbit coupling", "program": "dft", "known_error": "In our tests on 11 semiconductors with no atom heavier than tellurium, r²SCAN's split-off energies were typically 5% under the measured ones (in Carrier and Wei, arXiv:cond-mat/0403409), while its gaps are usually too narrow, and its spin splittings have had only one test against measurement (Sakano et al., arXiv:1205.3005)."}, "notes": ["The bands, and so the gap, were made self-consistent with spin–orbit coupling, with no atom moved.", "The remaining notes are on the crystal's structure and ground state.", "The gap in r²SCAN+rVV10 is typically 20 to 30% too narrow, by our tests."], "values": {"r²SCAN_gap_without_the_coupling_eV": 1.78, "r²SCAN_gap_with_the_coupling_eV": 1.78, "valence_top_at": "Γ", "conduction_bottom_at": "Γ", "valence_spin_splitting_meV": 0, "valence_spin_splitting_coefficient_α_eV_Å": "under 0.05", "conduction_spin_splitting_meV": 0, "conduction_spin_splitting_coefficient_α_eV_Å": "under 0.05"}, "structure": {"cell": {"a": 7.631, "c": 4.47}, "sites": [["Na", "3f", 0.2417, 0, 0], ["Sr", "3g", 0.5848, 0, 0.5], ["P", "1b", 0, 0, 0.5], ["P", "2c", "1/3", "2/3", 0]], "relaxed_in": "r²SCAN+rVV10", "starting_structure": "a calculated one from the Materials Project"}, "ground_state": {"method": "r²SCAN+rVV10", "program": "dft", "energy_above_hull_meV_per_atom": 0, "magnetic_order": "none"}, "notes_on_the_results": {"notes": ["Without the coupling, neither edge is a threefold level that lies clear of the other bands, so no split-off energy is given.", "Spins at the valence edge: the band's two branches lie within 1 meV of each other. Near Γ they have no splitting that is linear in k, or one with a coefficient under 0.05 eV Å.", "Spins at the conduction edge: the band's two branches lie within 1 meV of each other. Near Γ they have no splitting that is linear in k, or one with a coefficient under 0.05 eV Å."]}, "run_times": {"this_property": ["r²SCAN single point, 2 runs (9 atoms): 6 s (45 k-points) and 9 s (225 k-points) on 4 vCPUs (AMD EPYC).", "r²SCAN single point with band energies, 2 runs (9 atoms, 45 k-points): 6 s (bands at 3 k-points) and 13 s (bands at 47 k-points) on 4 vCPUs (AMD EPYC).", "r²SCAN+SOC single point with band energies (9 atoms, 45 k-points, with a search for the band edges over many further k-points): 13 s on 16 vCPUs (AMD EPYC).", "Together these used 5.7 vCPU-minutes."]}}